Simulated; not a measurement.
{"formula": "La4IrAsTe2", "space_group": "P2/m", "property": "plasma frequency and Fermi velocity", "method": {"name": "r²SCAN+rVV10", "program": "The DFT code and BoltzTraP2 26.3.1", "known_error": "In our tests on 28 metals, its plasma frequencies missed the measured ones by 13% in the median and were mostly too high, most of all in the magnets Fe and FeSn, at 1.7 and 2.6 times the measured."}, "notes": ["BoltzTraP2 interpolated the bands from 1640 irreducible k-points. The sums over the Fermi surface are at 300 K, without spin–orbit coupling. The plasma frequency is Drude's, unscreened. All electrons are taken to have one mean free path λ, which isn't calculated. Correlations that make electrons heavier are left out.", "These are the figures of the magnetic order that is given, and can change much with that order."], "caution": "The crystal's structure or ground state is in some doubt; see the notes after the results.", "structure": {"cell": {"a": 7.602, "b": 4.371, "c": 7.868, "beta": 107.37}, "sites": [["La", "2m", 0.239, 0, 0.7905], ["La", "2n", 0.2372, 0.5, 0.22], ["Ir", "1a", 0, 0, 0], ["As", "1e", 0.5, 0.5, 0], ["Te", "1f", 0, 0.5, 0.5], ["Te", "1g", 0.5, 0, 0.5]], "relaxed_in": "r²SCAN+rVV10", "starting_structure": "a calculated one from the Alexandria database"}, "values": {"plasma_frequency_eV": 1.97, "rms_fermi_velocity_1e5_m_per_s": 2.89, "resistivity_times_mean_free_path_1e-16_ohm_m2": 38.9, "lowest_plasma_frequency_eV": 1.51, "highest_plasma_frequency_eV": 2.34, "resistivity_times_mean_free_path_along_best_axis_1e-16_ohm_m2": 28.0, "resistivity_times_mean_free_path_along_worst_axis_1e-16_ohm_m2": 56.2, "spin_polarisation_of_current_percent": -2}, "ground_state": {"method": "r²SCAN+rVV10", "program": "dft", "energy_above_hull_meV_per_atom": 34, "magnetic_order": "ferromagnetic", "kind_of_order_is_decided_in_this_method": false}, "notes_on_the_results": {"notes": ["The plasma frequency is 2.34 eV along b, 1.97 at 9° from [101] and 1.51 at 7° from [10−1], with a root mean square of 1.97.", "The resistivity times λ is 28.0 × 10⁻¹⁶ Ω m² along b, 42.3 at 12° from [101] and 56.2 at 10° from [10−1], with a harmonic mean of 38.9.", "The mean plasma frequency is 1.38 eV for the majority spin and 1.41 eV for the minority spin, which add in squares. In these sums the two spins have 0.31 and 0.24 states per eV and atom, with root-mean-square velocities of 2.69 and 3.12 × 10⁵ m/s. With one relaxation time, the current's spin polarisation is 2%, in favour of the minority spin.", "The remaining notes are on the crystal's structure and ground state.", "The magnetic order is undecided, since the lowest states are too close to rank with confidence. DFT often gives a metal weak moments that the real one lacks, so this one's may not be real."]}, "run_times": {"this_property": ["r²SCAN+rVV10 single point with band energies, 8 runs (8 atoms, 384 k-points, spin-polarised): from 26 s (bands at 88 k-points) to 69 s (bands at 637 k-points) on 16 vCPUs (AMD EPYC), summing to 7.6 min.", "BoltzTraP2, band interpolation and Boltzmann transport, 4 runs (8 atoms, 7 bands): from 3 s (88 irreducible k-points) to 12 s (1,640 irreducible k-points) on 4 vCPUs (AMD EPYC), summing to 23 s.", "Together these used 2.1 vCPU-hours."]}}